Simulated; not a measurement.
{"material": "K(110) on Ni₂B(112) (CuAl₂ structure)", "family": "metal films on borides", "design": {"metal": "K(110)", "substrate": "Ni2B(112)"}, "interface": "K(110) on Ni₂B(112) (CuAl₂ structure)", "metal_structure": "bcc", "model": "A clean film on a clean face, at 0 K. It is strained to a common cell with at least six of its atoms to a layer, and never to a smaller one or a multiple of that, even where the two lattices match, so it usually meets the face at many different sites. The work of adhesion is the work to part them, or twice the metal's surface energy if that is less. The contact angle follows from it by the Young–Dupré equation.", "method": "r²SCAN+rVV10 with PAW at 450 eV, in the DFT code. The learned potential PET-MAD searched for the face's reconstruction and the film's placing, and DFT relaxed the lowest that it found, with the ceramic's lower half held and the film's outer layers rigid. There is no dipole correction. Each material's crystal and surface energy, and an insulator's band edges, were calculated once beforehand, and aren't among this design's timed runs.", "check_against_measurements": {"summary": "The work of adhesion was compared with published wetting, mostly read at second hand (Samsonov 1973, Passerone 2006 and 2007, and others). Nearly all is of liquid drops, whose works were divided by 0.78, the median ratio of the liquids' measured tensions to the calculated surface energies. On 18 pairs, changes were 1.21 J/m² off, against 1.36 for predicting none. All 18 were calculated to wet fully, though 13 were measured at over 90°, perhaps on oxidised faces. Each value is then twice the metal's surface energy, whatever the substrate. With one disputed pair, Cu on TiB₂, the method is no better than predicting no change. The height is unchecked. Those pairs are all on TiB₂, ZrB₂ and HfB₂, so the other borides are unchecked, as are films of Sb, Bi and compounds.", "properties": {"work of adhesion": {"bar": "missed, with an error in a change of 1.21 J/m² where at most 0.45 was allowed, and 55% of signs right where 80% were needed", "least_change_taken_as_resolved": "1.3 J/m²"}}}, "known_limit": "The work to part is the strained film's, while the metal's surface energy is the unstrained one. The contact angle, the cap on the work of adhesion and any interface energy therefore mix the two, and may be biased where the strain changes the film's area by over 5%, as it does in this cell. The size of that bias wasn't calculated.", "warnings": ["To fit the cell, the film is strained by over 7% in one direction, far more than a thick film would hold. The work to part is that strained film's, while the metal's surface energy, which sets the contact angle and caps the work of adhesion, is the unstrained one."], "caution": "Some of these results are doubtful; see the notes after them.", "work_of_adhesion_J_per_m2": 0.26, "work_to_part_J_per_m2": 1.42, "work_to_part_before_sides_relax_J_per_m2": 1.59, "work_to_part_by_PET_MAD_J_per_m2": 1.16, "given_back_as_sides_relax_J_per_m2": {"film": 0.17, "ceramic": 0.01}, "contact_angle_degrees": 0, "metal_surface_energy_J_per_m2": 0.13, "ceramic_surface_energy_mean_of_both_faces_J_per_m2": 2.88, "first_layer_above_highest_ceramic_atom_angstrom": 2.0, "first_layer_to_nearest_ceramic_atom": {"K–Ni": {"least_angstrom": 2.99, "mean_angstrom": 3.19, "film_atoms": 6, "film_atoms_near_the_least": 5, "near_means_within_angstrom": 0.35}, "K–B": {"least_angstrom": 3.01, "mean_angstrom": 3.15, "film_atoms": 6, "film_atoms_near_the_least": 4, "near_means_within_angstrom": 0.35}}, "in_the_top_angstrom_of_a_cell_of_the_bare_face": "3 Ni and 2 B", "area_angstrom2": 113.1, "film_principal_strains": [0.0218, -0.0722], "angle_as_laid_between_film_shortest_in_plane_bond_and_face_shortest_repeat_degrees": 52.1, "k_mesh": [4, 2, 1], "crystals": ["Ni₂B is indexed in I4/mcm, with a = 4.919 Å, c = 4.199 Å, as DFT relaxed it. It started from the Crystallography Open Database's entry 1511265, which PET-MAD relaxed first."], "structure_relaxed_by_PET_MAD": {"cell_angstrom": [[-6.957, 0.0, 0.0], [0.0, -16.251, 0.0], [0.0, 0.0, 32.914]], "elements": ["Ni", "Ni", "Ni", "Ni", "Ni", "Ni", "Ni", "Ni", "B", "B", "B", "B", "Ni", "Ni", "Ni", "Ni", "B", "B", "B", "B", "Ni", "Ni", "Ni", "Ni", "Ni", "Ni", "Ni", "Ni", "Ni", "Ni", "Ni", "Ni", "Ni", "Ni", "Ni", "Ni", "B", "B", "B", "B", "B", "B", "B", "B", "Ni", "Ni", "Ni", "Ni", "Ni", "Ni", "Ni", "Ni", "Ni", "Ni", "Ni", "Ni", "Ni", "Ni", "Ni", "Ni", "B", "B", "B", "B", "B", "B", "B", "B", "Ni", "Ni", "Ni", "Ni", "Ni", "Ni", "Ni", "Ni", "Ni", "Ni", "Ni", "Ni", "Ni", "Ni", "Ni", "Ni", "B", "B", "B", "B", "B", "B", "B", "B", "Ni", "Ni", "Ni", "Ni", "Ni", "Ni", "Ni", "Ni", "Ni", "Ni", "Ni", "Ni", "B", "B", "B", "B", "Ni", "Ni", "Ni", "Ni", "B", "B", "B", "B", "Ni", "Ni", "Ni", "Ni", "K", "K", "K", "K", "K", "K", "K", "K", "K", "K", "K", "K", "K", "K", "K", "K", "K", "K", "K", "K", "K", "K", "K", "K"], "positions_angstrom": [[-1.74, -11.503, 5.5], [-1.74, -7.44, 5.5], [-1.74, -3.377, 5.5], [-1.74, -15.566, 5.5], [-4.0, -8.563, 6.013], [-4.0, -4.5, 6.013], [-4.0, -0.437, 6.013], [-4.0, -12.626, 6.013], [-3.392, -10.548, 6.047], [-3.392, -6.485, 6.047], [-3.392, -2.422, 6.047], [-3.392, -14.61, 6.047], [-6.436, -8.563, 6.013], [-6.436, -4.5, 6.013], [-6.436, -0.437, 6.013], [-6.436, -12.626, 6.013], [-0.087, -10.548, 6.047], [-0.087, -6.485, 6.047], [-0.087, -2.422, 6.047], [-0.087, -14.61, 6.047], [-1.74, -9.461, 6.594], [-1.74, -5.398, 6.594], [-1.74, -1.335, 6.594], [-1.74, -13.524, 6.594], [-5.218, -10.55, 6.922], [-5.218, -6.487, 6.922], [-5.218, -2.424, 6.922], [-5.218, -14.612, 6.922], [-0.566, -11.515, 7.808], [-0.566, -7.452, 7.808], [-0.566, -3.39, 7.808], [-0.566, -15.578, 7.808], [-2.913, -11.515, 7.808], [-2.913, -7.452, 7.808], [-2.913, -3.39, 7.808], [-2.913, -15.578, 7.808], [-6.936, -9.49, 7.744], [-6.936, -5.427, 7.744], [-6.936, -1.365, 7.744], [-6.936, -13.553, 7.744], [-3.5, -9.49, 7.745], [-3.5, -5.427, 7.745], [-3.5, -1.364, 7.745], [-3.5, -13.553, 7.745], [-5.218, -8.464, 8.351], [-5.218, -4.402, 8.351], [-5.218, -0.339, 8.351], [-5.218, -12.527, 8.351], [-1.739, -9.418, 8.962], [-1.739, -5.355, 8.962], [-1.739, -1.292, 8.962], [-1.739, -13.481, 8.962], [-4.044, -10.422, 9.569], [-4.044, -6.359, 9.569], [-4.044, -2.297, 9.569], [-4.044, -14.485, 9.569], [-6.39, -10.422, 9.569], [-6.39, -6.36, 9.569], [-6.39, -2.297, 9.569], [-6.39, -14.485, 9.569], [-3.478, -8.391, 9.569], [-3.478, -4.328, 9.569], [-3.478, -0.265, 9.569], [-3.478, -12.454, 9.569], [0.0, -8.391, 9.569], [0.0, -4.328, 9.569], [0.0, -0.265, 9.569], [0.0, -12.454, 9.569], [-1.739, -11.427, 10.165], [-1.736, -7.363, 10.179], [-1.737, -3.301, 10.166], [-1.74, -15.489, 10.178], [-5.215, -8.294, 10.802], [-5.216, -4.241, 10.798], [-5.218, -0.168, 10.802], [-5.216, -12.366, 10.798], [-0.559, -9.32, 11.342], [-0.564, -5.269, 11.343], [-0.566, -1.194, 11.337], [-0.567, -13.394, 11.341], [-2.911, -9.32, 11.336], [-2.909, -5.27, 11.339], [-2.919, -1.195, 11.341], [-2.912, -13.396, 11.342], [-6.933, -11.33, 11.401], [-6.925, -7.263, 11.428], [-6.932, -3.204, 11.407], [-6.932, -15.39, 11.421], [-3.502, -11.329, 11.406], [-3.502, -7.266, 11.417], [-3.502, -3.204, 11.4], [-3.51, -15.39, 11.425], [-5.219, -10.287, 12.228], [-5.215, -6.228, 12.246], [-5.217, -2.161, 12.228], [-5.22, -14.354, 12.246], [-1.736, -11.38, 12.536], [-1.734, -7.299, 12.569], [-1.741, -3.255, 12.536], [-1.744, -15.425, 12.569], [-3.981, -8.216, 13.179], [-3.988, -4.15, 13.152], [-3.991, -0.093, 13.186], [-3.992, -12.28, 13.156], [-3.391, -10.296, 13.113], [-3.382, -6.218, 13.14], [-3.396, -2.166, 13.132], [-3.394, -14.342, 13.153], [-6.444, -8.22, 13.188], [-6.443, -4.154, 13.159], [-6.454, -0.091, 13.182], [-6.448, -12.274, 13.155], [-0.083, -10.289, 13.136], [-0.085, -6.216, 13.156], [-0.089, -2.169, 13.116], [-0.097, -14.344, 13.144], [-1.742, -9.35, 13.632], [-1.736, -5.246, 13.682], [-1.738, -1.225, 13.632], [-1.742, -13.371, 13.681], [-5.299, -18.281, 15.593], [-12.076, -22.136, 15.609], [-8.56, -23.762, 15.957], [-12.076, -26.408, 15.596], [-5.286, -30.258, 15.605], [-8.797, -15.636, 15.952], [-6.842, -16.101, 19.985], [-10.379, -18.818, 19.717], [-6.994, -21.472, 19.892], [-10.586, -24.231, 19.978], [-7.05, -26.937, 19.726], [-10.446, -29.596, 19.894], [-6.971, -18.833, 23.666], [-10.449, -21.541, 23.666], [-6.971, -24.25, 23.666], [-10.449, -26.958, 23.666], [-6.971, -29.667, 23.666], [-10.449, -16.124, 23.666], [-6.971, -16.124, 27.414], [-10.449, -18.833, 27.414], [-6.971, -21.541, 27.414], [-10.449, -24.25, 27.414], [-6.971, -26.958, 27.414], [-10.449, -29.667, 27.414]]}, "structure_relaxed_by_DFT": {"cell_angstrom": [[-6.957, 0.0, 0.0], [0.0, -16.251, 0.0], [0.0, 0.0, 32.914]], "elements": ["Ni", "Ni", "Ni", "Ni", "Ni", "Ni", "Ni", "Ni", "B", "B", "B", "B", "Ni", "Ni", "Ni", "Ni", "B", "B", "B", "B", "Ni", "Ni", "Ni", "Ni", "Ni", "Ni", "Ni", "Ni", "Ni", "Ni", "Ni", "Ni", "Ni", "Ni", "Ni", "Ni", "B", "B", "B", "B", "B", "B", "B", "B", "Ni", "Ni", "Ni", "Ni", "Ni", "Ni", "Ni", "Ni", "Ni", "Ni", "Ni", "Ni", "Ni", "Ni", "Ni", "Ni", "B", "B", "B", "B", "B", "B", "B", "B", "Ni", "Ni", "Ni", "Ni", "Ni", "Ni", "Ni", "Ni", "Ni", "Ni", "Ni", "Ni", "Ni", "Ni", "Ni", "Ni", "B", "B", "B", "B", "B", "B", "B", "B", "Ni", "Ni", "Ni", "Ni", "Ni", "Ni", "Ni", "Ni", "Ni", "Ni", "Ni", "Ni", "B", "B", "B", "B", "Ni", "Ni", "Ni", "Ni", "B", "B", "B", "B", "Ni", "Ni", "Ni", "Ni", "K", "K", "K", "K", "K", "K", "K", "K", "K", "K", "K", "K", "K", "K", "K", "K", "K", "K", "K", "K", "K", "K", "K", "K"], "positions_angstrom": [[-1.74, -11.503, 5.5], [-1.74, -7.44, 5.5], [-1.74, -3.377, 5.5], [-1.74, -15.566, 5.5], [-4.0, -8.563, 6.013], [-4.0, -4.5, 6.013], [-4.0, -0.437, 6.013], [-4.0, -12.626, 6.013], [-3.392, -10.548, 6.047], [-3.392, -6.485, 6.047], [-3.392, -2.422, 6.047], [-3.392, -14.61, 6.047], [-6.436, -8.563, 6.013], [-6.436, -4.5, 6.013], [-6.436, -0.437, 6.013], [-6.436, -12.626, 6.013], [-0.087, -10.548, 6.047], [-0.087, -6.485, 6.047], [-0.087, -2.422, 6.047], [-0.087, -14.61, 6.047], [-1.74, -9.461, 6.594], [-1.74, -5.398, 6.594], [-1.74, -1.335, 6.594], [-1.74, -13.524, 6.594], [-5.218, -10.55, 6.922], [-5.218, -6.487, 6.922], [-5.218, -2.424, 6.922], [-5.218, -14.612, 6.922], [-0.566, -11.515, 7.808], [-0.566, -7.452, 7.808], [-0.566, -3.39, 7.808], [-0.566, -15.578, 7.808], [-2.913, -11.515, 7.808], [-2.913, -7.452, 7.808], [-2.913, -3.39, 7.808], [-2.913, -15.578, 7.808], [-6.936, -9.49, 7.744], [-6.936, -5.427, 7.744], [-6.936, -1.365, 7.744], [-6.936, -13.553, 7.744], [-3.5, -9.49, 7.745], [-3.5, -5.427, 7.745], [-3.5, -1.364, 7.745], [-3.5, -13.553, 7.745], [-5.218, -8.464, 8.351], [-5.218, -4.402, 8.351], [-5.218, -0.339, 8.351], [-5.218, -12.527, 8.351], [-1.739, -9.418, 8.962], [-1.739, -5.355, 8.962], [-1.739, -1.292, 8.962], [-1.739, -13.481, 8.962], [-4.044, -10.422, 9.569], [-4.044, -6.359, 9.569], [-4.044, -2.297, 9.569], [-4.044, -14.485, 9.569], [-6.39, -10.422, 9.569], [-6.39, -6.36, 9.569], [-6.39, -2.297, 9.569], [-6.39, -14.485, 9.569], [-3.478, -8.391, 9.569], [-3.478, -4.328, 9.569], [-3.478, -0.265, 9.569], [-3.478, -12.454, 9.569], [0.0, -8.391, 9.569], [0.0, -4.328, 9.569], [0.0, -0.265, 9.569], [0.0, -12.454, 9.569], [-1.74, -11.432, 10.175], [-1.738, -7.367, 10.182], [-1.74, -3.306, 10.175], [-1.741, -15.493, 10.182], [-5.217, -8.315, 10.793], [-5.218, -4.26, 10.789], [-5.219, -0.19, 10.793], [-5.218, -12.386, 10.789], [-0.566, -9.33, 11.328], [-0.57, -5.282, 11.326], [-0.573, -1.204, 11.324], [-0.573, -13.405, 11.324], [-2.908, -9.329, 11.324], [-2.907, -5.279, 11.324], [-2.914, -1.205, 11.329], [-2.909, -13.408, 11.326], [-6.944, -11.355, 11.376], [-6.94, -7.294, 11.392], [-6.946, -3.231, 11.376], [-6.944, -15.419, 11.39], [-3.49, -11.356, 11.376], [-3.493, -7.293, 11.39], [-3.492, -3.229, 11.376], [-3.497, -15.42, 11.392], [-5.218, -10.307, 12.198], [-5.217, -6.249, 12.21], [-5.22, -2.182, 12.198], [-5.221, -14.375, 12.21], [-1.737, -11.411, 12.55], [-1.735, -7.335, 12.572], [-1.743, -3.286, 12.549], [-1.745, -15.462, 12.572], [-3.996, -8.234, 13.148], [-4.004, -4.169, 13.121], [-4.005, -0.11, 13.152], [-4.003, -12.299, 13.121], [-3.388, -10.309, 13.068], [-3.383, -6.237, 13.094], [-3.397, -2.181, 13.086], [-3.392, -14.362, 13.104], [-6.432, -8.235, 13.151], [-6.434, -4.173, 13.121], [-6.441, -0.109, 13.148], [-6.434, -12.295, 13.121], [-0.083, -10.306, 13.085], [-0.088, -6.236, 13.106], [-0.092, -2.183, 13.069], [-0.098, -14.363, 13.094], [-1.74, -9.379, 13.628], [-1.739, -5.277, 13.658], [-1.741, -1.254, 13.629], [-1.742, -13.403, 13.657], [-5.313, -18.402, 15.548], [-12.108, -22.244, 15.523], [-8.604, -23.692, 15.905], [-12.085, -26.516, 15.54], [-5.283, -30.375, 15.52], [-8.784, -15.564, 15.904], [-6.841, -16.117, 19.977], [-10.345, -18.82, 19.677], [-6.978, -21.479, 19.832], [-10.588, -24.242, 19.968], [-7.085, -26.935, 19.695], [-10.443, -29.613, 19.835], [-6.972, -18.827, 23.68], [-10.45, -21.535, 23.68], [-6.972, -24.244, 23.68], [-10.45, -26.952, 23.68], [-6.972, -29.661, 23.68], [-10.45, -16.118, 23.68], [-6.972, -16.118, 27.429], [-10.45, -18.827, 27.429], [-6.972, -21.535, 27.429], [-10.45, -24.244, 27.429], [-6.972, -26.952, 27.429], [-10.45, -29.661, 27.429]]}, "work_of_adhesion_is_capped": "The calculated work to part is larger than the metal's own work of cohesion, so the work of adhesion is the latter. The work to part is the interface's, and a margin of under about 0.1 J/m² doesn't settle which would break first.", "notes_on_the_results": {"warnings": ["The first layer's atoms have moved sideways against one another by 1.8 Å in rms, so that layer has turned or rearranged under the rest of the film, and the results are for that structure. In PET-MAD this placing takes 1.16 J/m² to part, against a median of 1.16 for all 16."]}, "run_times": ["search of a film's placings with PET-MAD (144 atoms): 122 s on 16 vCPUs (AMD EPYC).", "r²SCAN+rVV10 relaxation of a slab, 5 runs (24 to 144 atoms): 24 to 602 s each on 16 vCPUs (AMD EPYC, Intel Xeon)."]}